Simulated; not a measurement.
{"material": "amorphous Sb₅₇Te₄₃", "nominal_atomic_percent": {"Sb": 57.0, "Te": 43.0}, "how_its_cells_were_made": "A learned potential (a NEP) cooled 6 melts of about 100 atoms (starting temperature 1200 K) at 0.7 to 6.3 K/ps, under 0.3 GPa, and another, PET-MAD, annealed them. VASP, in r²SCAN+rVV10 without spin, then relaxed each glass's atoms and volume at 0 K. The melts were cooled under a load, which was chosen to bring six trial glasses near their measured densities. So fast a quench leaves more disorder than a real glass has, and the composition may really crystallise or unmix.", "cell": "Number 3 of 6. One cell's values scatter about the glass's.", "atoms_in_the_cell": {"Sb": 56, "Te": 42}, "structure": {"method": "A learned potential's quench, last relaxed in r²SCAN+rVV10 by our DFT code.", "cubic_cell_side_angstrom": 14.976, "positions_angstrom": {"Sb": [[4.63, 3.19, 13.22], [1.33, 10.58, 6.35], [13.37, 1.91, 6.67], [5.52, 5.71, 6.97], [8.85, 2.35, 2.4], [9.94, 12.12, 13.27], [11.16, 7.85, 10.05], [4.72, 12.89, 13.9], [1.69, 14.31, 6.08], [5.1, 6.8, 14.8], [10.66, 10.93, 7.39], [0.14, 2.94, 4.43], [9.06, 1.41, 12.54], [6.49, 11.33, 0.5], [4.74, 9.24, 1.43], [10.97, 4.82, 14.38], [3.13, 5.34, 11.82], [0.34, 10.95, 2.21], [1.4, 1.05, 14.77], [1.04, 1.4, 8.02], [8.1, 5.27, 11.84], [8.09, 4.51, 4.18], [13.54, 8.76, 13.93], [2.02, 0.91, 3.62], [2.42, 7.28, 3.85], [5.95, 10.79, 6.8], [5.49, 1.15, 1.45], [14.51, 10.14, 9.35], [6.97, 13.68, 10.06], [12.04, 8.03, 3.23], [13.6, 5.52, 11.22], [9.55, 0.41, 5.59], [8.29, 10.72, 3.57], [13.28, 2.05, 2.35], [10.43, 5.85, 2.16], [9.68, 13.9, 11.0], [10.54, 4.65, 7.0], [0.56, 12.86, 13.65], [8.98, 13.71, 0.52], [14.48, 8.19, 1.66], [13.48, 13.74, 5.15], [1.34, 8.91, 12.86], [3.97, 4.12, 8.9], [8.61, 7.62, 0.78], [5.64, 11.18, 10.86], [0.37, 5.4, 2.82], [14.07, 2.26, 13.33], [9.63, 10.25, 10.05], [11.1, 2.49, 4.21], [3.73, 4.87, 4.85], [9.21, 2.77, 8.69], [6.78, 14.95, 14.06], [4.55, 14.65, 6.53], [1.52, 11.6, 11.28], [1.22, 7.6, 6.47], [0.44, 14.01, 9.98]], "Te": [[3.05, 0.91, 12.45], [13.42, 6.04, 4.81], [2.31, 10.79, 0.04], [9.07, 9.16, 5.82], [3.03, 10.36, 4.03], [6.99, 9.22, 9.32], [0.66, 7.4, 10.36], [10.1, 9.99, 1.47], [0.5, 3.36, 11.16], [10.91, 0.7, 14.64], [5.68, 4.95, 2.71], [9.02, 6.4, 8.64], [13.52, 14.67, 12.0], [6.47, 3.0, 10.97], [13.92, 5.56, 14.07], [2.63, 3.22, 1.09], [6.75, 8.31, 3.31], [7.89, 12.81, 7.5], [1.65, 4.2, 7.23], [13.34, 11.55, 0.02], [5.15, 12.5, 4.46], [13.05, 4.3, 8.21], [13.45, 12.82, 8.34], [10.7, 3.57, 11.35], [12.48, 8.63, 7.6], [7.4, 14.9, 3.26], [5.44, 7.19, 12.02], [4.1, 1.28, 8.99], [7.75, 10.32, 13.12], [10.24, 7.34, 13.27], [4.49, 1.9, 4.71], [2.28, 6.51, 14.45], [3.78, 7.89, 7.74], [12.54, 10.5, 11.3], [10.94, 0.53, 8.12], [10.78, 13.11, 4.4], [7.28, 2.78, 6.43], [13.79, 10.86, 4.97], [14.19, 14.35, 2.39], [3.91, 11.87, 8.53], [7.94, 4.28, 14.51], [3.66, 13.94, 1.35]]}}, "density": {"method": "The volume that VASP's r²SCAN+rVV10 gave after the learned potential's quench.", "known_error": "It was about 4% under the measured density in 32 chalcogenide glasses and films.", "g_per_cm3": 6.02}, "thermal_conductivity": {"method": "Calculated by the harmonic theory of Allen and Feldman, in r²SCAN+rVV10 without spin, by our plane-wave PAW DFT code. That relaxed the cell's atoms again at its volume, to 0.003 eV/Å, and found its force constants by perturbation theory, at 300 eV and Γ. They were interpolated to 4×4×4 wavevectors. The long-ranged forces of the Born charges are left out in this cell, where the filled and empty levels at that k-point, which may be a defect's, lie within 0.5 eV, and the levels there are smeared by 0.05 eV. A mode's diffusivity sums its couplings to the others by the heat flux, and we gave that sum's delta function a Gaussian's standard deviation of 0.28 meV, which is four spacings of the lower half of the modes. The modes have Bose–Einstein statistics, and the structure is frozen at every temperature. Anharmonicity, the long free paths of sound waves, any electrons' heat and a film's interfaces are left out.", "known_error": "It usually reads low, and it failed its check on changes. For about 35 chalcogenide glasses and films at room temperature, it gave a median of about 0.75 of the measured value, and 0.6 to 1.15 for eight in ten. Most bulk selenides read about 0.7, as did Ge₂Sb₂Te₅, the best-measured film, while one laboratory's films and two Te-rich glasses mostly read high. It followed the changes among bulk Ge–Ga–Se glasses, but among like tellurides it did worse than assuming none. Other temperatures are unchecked, and many such glasses soften or crystallise below 600 K.", "cautions": ["Some of these results are doubtful; see the notes after them."], "at_300_k_w_per_m_k": 0.171, "along_x_y_and_z_at_300_k_w_per_m_k": [0.175, 0.167, 0.169], "by_temperature_w_per_m_k": {"100 K": 0.159, "150 K": 0.166, "200 K": 0.169, "250 K": 0.17, "300 K": 0.171, "400 K": 0.171, "500 K": 0.172, "600 K": 0.172}, "notes_on_the_results": {"cautions": ["In this cell, some interpolated modes away from Γ are imaginary, and are left out."]}}, "notes_on_the_results": {"remarks": ["5 of the 6 melts showed Bragg peaks at first, and ended amorphous only when cooled again, faster."]}, "run_times": ["r²SCAN+rVV10 relaxation, perturbation theory and Allen–Feldman sums in our DFT code (98 atoms): 2,915 s on 16 vCPUs (AMD EPYC)."]}